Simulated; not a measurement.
{"formula": "C10H9N3O4", "space_group": "P-1", "property": "spin–orbit splittings at the band edges", "method": {"name": "r²SCAN with spin–orbit coupling", "program": "dft", "known_error": "In our tests on 11 semiconductors with no atom heavier than tellurium, r²SCAN's split-off energies were typically 5% under the measured ones (in Carrier and Wei, arXiv:cond-mat/0403409), while its gaps are usually too narrow, and its spin splittings have had only one test against measurement (Sakano et al., arXiv:1205.3005)."}, "notes": ["The bands, and so the gap, were made self-consistent with spin–orbit coupling, with no atom moved.", "The crystal has an inversion, which with time reversal keeps every level twofold, so no band's spins are split.", "Coordinates of k are in the reciprocal axes of the conventional cell.", "The remaining notes are on the crystal's structure and ground state.", "In a crystal of molecules, the gap in r²SCAN+rVV10 was typically 35 to 45% narrower than by G₀W₀ in our tests."], "values": {"r²SCAN_gap_without_the_coupling_eV": 2.41, "r²SCAN_gap_with_the_coupling_eV": 2.41, "valence_top_at": "zone-boundary point k = (0, 0, 0.5)", "conduction_bottom_at": "zone-boundary point k = (0.5, −0.5, 0)", "valence_spin_splitting_meV": 0, "valence_spin_splitting_coefficient_α_eV_Å": 0, "conduction_spin_splitting_meV": 0, "conduction_spin_splitting_coefficient_α_eV_Å": 0}, "structure": {"cell": {"a": 5.871, "b": 7.123, "c": 11.787, "alpha": 103.31, "beta": 101.07, "gamma": 91.06}, "sites": [["C", "2i", 0.0822, 0.338, 0.0921], ["C", "2i", 0.1578, 0.8536, 0.0585], ["C", "2i", 0.1861, 0.3043, 0.9962], ["C", "2i", 0.2742, 0.827, 0.4867], ["C", "2i", 0.2845, 0.3182, 0.4842], ["C", "2i", 0.3018, 0.9129, 0.7093], ["C", "2i", 0.3651, 0.7492, 0.3875], ["C", "2i", 0.3789, 0.241, 0.3862], ["C", "2i", 0.4005, 0.831, 0.6004], ["C", "2i", 0.4159, 0.3232, 0.5964], ["H", "2i", 0.07, 0.119, 0.8184], ["H", "2i", 0.1388, 0.4256, 0.1808], ["H", "2i", 0.1051, 0.8857, 0.4751], ["H", "2i", 0.1141, 0.3746, 0.4743], ["H", "2i", 0.2433, 0.7861, 0.8893], ["H", "2i", 0.2687, 0.7447, 0.2989], ["H", "2i", 0.3066, 0.949, 0.1098], ["H", "2i", 0.2816, 0.2345, 0.2974], ["H", "2i", 0.3524, 0.3554, 0.9859], ["O", "2i", 0.1281, 0.013, 0.6961], ["O", "2i", 0.1329, 0.4801, 0.6857], ["O", "2i", 0.4015, 0.8757, 0.8056], ["O", "2i", 0.4375, 0.4085, 0.7995], ["N", "2i", 0.0328, 0.1862, 0.9034], ["N", "2i", 0.1319, 0.7615, 0.9443], ["N", "2i", 0.3222, 0.4092, 0.7008]], "relaxed_in": "r²SCAN+rVV10", "starting_structure": "a measured one from the Crystallography Open Database"}, "ground_state": {"method": "r²SCAN+rVV10", "program": "dft", "energy_above_hull_meV_per_atom": 316, "magnetic_order": "none"}, "notes_on_the_results": {"notes": ["Without the coupling, neither edge is a threefold level that lies clear of the other bands, so no split-off energy is given.", "The remaining notes are on the crystal's structure and ground state.", "Its volume ends 8% smaller than in the measured structure from which it began. The calculation leaves out thermal and zero-point expansion."]}, "run_times": {"this_property": ["r²SCAN single point, 2 runs (52 atoms): 7 s (24 k-points) and 18 s (96 k-points) on 16 vCPUs (AMD EPYC).", "r²SCAN single point with band energies, 3 runs (52 atoms, 24 k-points): from 8 s (bands at 15 k-points) to 14 s (bands at 60 k-points) on 16 vCPUs (AMD EPYC), summing to 36 s.", "r²SCAN+SOC single point with band energies (52 atoms, 24 k-points, with a search for the band edges over many further k-points): 18 s on 16 vCPUs (AMD EPYC).", "Together these used 21 vCPU-minutes."]}}